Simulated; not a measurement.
{"material": "amorphous SiO₂/largely crystalline HfO₂ with an oxide layer of 75% Sn and 25% W", "family": "dipole layers between amorphous silica and largely crystalline hafnia", "design": {"dopant": "Sn", "codopant": "W", "share": 25}, "added_cations_1e14_per_cm2": {"Sn": 5.44, "W": 1.81}, "method": "Learned potentials made this structure. NEP89 quenched the two films, and PET-MAD relaxed them, and then, with every mass set to 25 u, melted the middle of the stack at 5000 K, held it at 3200 K for 4.5 ps, cooled it to 1400 K in 9 ps and then to 100 K, and relaxed it. r²SCAN at 500 eV (PAW, Γ point, dipole correction) then relaxed it for up to 12 steps, towards 0.12 eV/Å. Atoms tagged 0 stayed where the potentials put them, and those tagged 2 moved as one body. The undoped stacks' and crystalline oxides' values were calculated beforehand in the DFT code, with the same PAW files. A threshold shift is the vacuum step of a blank, which is the same stack with a layer of HfO₂, less this stack's.", "check_against_measurements": "This method missed its check: for six elements, differences between mean shifts were 0.32 V off, where 0.25 was allowed and predicting no change gives 0.44. That supports a large change's direction, and not its size. The other quantities are unchecked. No measured shift was compared for Sn. No measured shift was compared for W.", "limits": "There is no silicon channel, gate metal or fixed charge, and the layer was put at the interface by hand. The potentials have no explicit long-range electrostatics. PET-MAD's energies favour large dipoles more than r²SCAN's do, so it probably exaggerates differences between layers. The slab's free faces can set its gap. The melt's height is fixed by an assumed volume for each oxide, which the added thickness mostly repeats.", "note": "This is one small glass. Its step scatters from glass to glass by 0.6 to 1.2 V, depending on the layer, so only the mean of many is a prediction. A state's shares are as the DFT code divides it among the atoms, and another division would give other shares.", "zero_of_the_shifts": "The blank only adds HfO₂ to HfO₂, which should shift nothing, yet its vacuum step lies 0.26 ± 0.05 V from that of the stack with no layer, for an unknown cause. So the zero of these shifts is unsure by about that much, and those from the blank were mostly more negative than the measured ones. This layer's mean shift is negative from the blank and positive from the stack with no layer, so the calculation doesn't show which way it moves a threshold.", "threshold_shift_of_all_cells_V": {"mean": -0.111, "standard_error": 0.076, "cells": 116, "mean_from_the_stack_with_no_layer": 0.153}, "r2SCAN": {"vacuum_step_hafnia_less_silica_eV": -2.602, "slab_gap_eV": 1.691, "highest_filled_state_shares": {"O": 0.95, "Si": 0.04, "Hf": 0.0, "Sn": 0.01, "W": 0.0}, "lowest_empty_state_shares": {"O": 0.46, "Si": 0.0, "Hf": 0.03, "Sn": 0.2, "W": 0.31}, "threshold_shift_V": 0.942, "largest_force_left_eV_per_angstrom": 1.12, "dopants": {"Sn": {"effective_coordination_number": 4.54, "oxygen_bond_angstrom": 1.995, "share_of_its_oxygens_on_Si": 0.38, "share_of_its_oxygens_on_Hf": 0.46}, "W": {"effective_coordination_number": 4.87, "oxygen_bond_angstrom": 1.856, "share_of_its_oxygens_on_Si": 0.09, "share_of_its_oxygens_on_Hf": 0.55}}, "Si_O_Si_bridges": 42, "oxygens_on_one_Si": 12, "O_O_bonds": 0}, "structure_from_the_learned_potentials": {"cell_angstrom": [10.5, 10.5, 30.0], "elements": "O O O O O O Si O O O O Si O Si O O O O O O Si Si O O O Si O O Si Si O O Si O O O Si Si O O O Si O Si O Si O O O O O Si Si Si O O Si Si O Si O Si O Si O O O Si O O O Si O Hf Hf O O Hf O Hf Hf O O Hf O O Hf O O O O O Hf Hf Hf O O O O O O Hf O Hf O O O Hf O Hf O Hf Hf Hf O O Hf O O O O O O Hf O O O O O O O O Hf O O O Hf Hf O O Hf Hf O O Sn O O O O O Sn Sn W W Sn O O O O O O O O O O O Sn O Sn O", "tags": "01110010100100101010101110010100001011001011010001100111001001001101110112221122112222222111111122212222122211122111112121111222112112212122211111111111111111111111111111", "positions_angstrom": [[5.513, 0.102, 5.678], [9.46, 0.656, 9.866], [10.435, 7.895, 12.232], [6.276, 6.85, 10.498], [1.048, 9.253, 6.442], [4.401, 6.578, 8.566], [4.314, 3.776, 9.761], [0.268, 1.223, 5.637], [3.829, 4.074, 12.92], [9.171, 1.807, 7.623], [7.974, 6.078, 5.509], [5.156, 3.39, 12.329], [6.774, 4.021, 6.487], [9.333, 6.546, 8.251], [8.455, 8.981, 10.961], [2.059, 8.61, 8.755], [0.436, 0.095, 12.736], [5.366, 3.629, 8.569], [9.436, 6.772, 9.863], [2.837, 3.448, 9.129], [5.21, 7.599, 9.529], [8.251, 4.642, 6.287], [6.376, 4.525, 12.155], [8.144, 6.582, 12.16], [7.652, 7.558, 19.352], [6.03, 10.327, 8.692], [4.247, 4.987, 6.524], [6.722, 0.227, 10.109], [10.263, 1.562, 8.776], [2.535, 8.334, 10.288], [8.074, 7.434, 7.696], [4.642, 2.486, 6.27], [9.298, 1.867, 6.003], [9.106, 3.44, 5.565], [8.236, 0.876, 12.182], [2.879, 0.58, 6.177], [4.221, 1.18, 13.846], [0.379, 9.001, 13.349], [4.71, 0.629, 8.151], [7.489, 8.835, 5.582], [2.995, 0.988, 12.813], [4.408, 0.924, 6.561], [1.973, 6.931, 10.766], [1.809, 0.508, 11.868], [7.22, 0.104, 7.639], [4.5, 6.574, 14.228], [5.75, 8.758, 8.455], [9.016, 5.047, 7.677], [2.831, 7.26, 6.621], [1.592, 1.655, 10.787], [2.051, 9.598, 11.159], [1.318, 0.357, 6.557], [1.547, 7.996, 7.348], [1.552, 3.16, 10.141], [9.498, 9.226, 14.23], [1.364, 4.235, 11.304], [7.268, 7.373, 6.262], [4.265, 6.544, 6.944], [4.403, 10.263, 14.595], [5.257, 3.793, 6.956], [1.049, 0.831, 8.094], [6.571, 6.15, 11.978], [5.643, 7.14, 6.302], [7.098, 10.354, 6.027], [4.835, 2.716, 10.868], [4.156, 8.397, 10.452], [0.276, 7.023, 7.63], [8.228, 0.08, 10.774], [5.709, 6.884, 13.158], [0.203, 3.037, 9.262], [8.124, 0.929, 5.365], [9.135, 7.539, 11.28], [5.8, 1.967, 20.262], [0.382, 1.91, 24.204], [0.382, 7.165, 24.203], [5.635, 3.063, 24.626], [0.09, 7.832, 19.844], [4.089, 5.696, 16.978], [9.136, 8.314, 24.627], [9.133, 9.75, 23.099], [0.263, 0.971, 20.468], [9.118, 9.934, 20.93], [2.127, 8.312, 24.629], [7.382, 7.166, 24.208], [7.382, 0.66, 22.618], [3.881, 0.66, 22.616], [2.132, 4.499, 23.106], [5.633, 8.314, 24.635], [9.133, 5.872, 24.576], [5.564, 4.651, 20.976], [8.063, 1.758, 17.684], [0.33, 10.168, 18.899], [5.719, 8.638, 19.191], [1.915, 8.847, 19.19], [7.502, 0.891, 20.575], [4.64, 6.941, 18.49], [7.386, 3.387, 22.811], [3.882, 5.912, 22.621], [0.385, 5.903, 22.623], [4.202, 7.572, 15.53], [0.384, 3.377, 22.814], [3.882, 7.163, 24.207], [5.629, 0.622, 24.573], [2.131, 9.748, 23.097], [7.308, 0.383, 14.998], [0.382, 8.627, 22.804], [2.135, 5.87, 24.577], [5.634, 4.503, 23.102], [2.123, 5.789, 16.601], [3.864, 0.716, 20.472], [3.738, 4.698, 19.007], [5.632, 9.751, 23.103], [9.136, 4.501, 23.105], [7.289, 5.889, 20.417], [5.933, 8.992, 17.244], [9.166, 5.223, 20.934], [2.038, 3.438, 19.253], [5.622, 10.031, 20.993], [2.13, 3.059, 24.634], [4.923, 3.738, 17.11], [3.883, 3.386, 22.817], [0.782, 5.089, 18.76], [2.102, 4.717, 21.0], [4.012, 6.103, 20.466], [2.115, 8.435, 17.283], [9.131, 0.62, 24.571], [3.883, 8.634, 22.818], [0.382, 0.653, 22.619], [0.396, 2.285, 18.706], [2.013, 2.018, 20.721], [7.381, 5.913, 22.623], [3.687, 2.103, 18.923], [9.125, 8.88, 18.895], [9.133, 3.062, 24.631], [5.63, 5.872, 24.575], [2.721, 0.501, 16.688], [7.383, 1.916, 24.2], [0.508, 6.029, 20.496], [7.381, 8.634, 22.816], [2.131, 0.618, 24.57], [3.881, 1.912, 24.202], [6.979, 0.139, 16.907], [2.095, 10.032, 20.966], [9.94, 4.262, 16.542], [8.93, 0.669, 13.997], [4.212, 5.178, 10.53], [3.716, 2.27, 14.988], [7.351, 10.117, 19.031], [10.087, 1.704, 15.216], [5.622, 7.237, 20.797], [5.516, 3.485, 19.028], [9.792, 2.336, 17.072], [3.672, 2.043, 16.782], [0.3, 5.837, 16.752], [3.042, 9.191, 15.683], [9.076, 2.028, 20.672], [10.396, 6.572, 15.186], [3.861, 9.676, 19.168], [4.904, 5.339, 15.188], [2.386, 7.228, 20.342], [8.762, 9.386, 16.962], [7.059, 4.686, 18.878], [5.467, 2.017, 13.204], [3.103, 6.627, 13.419], [9.725, 7.008, 17.618], [1.675, 8.869, 14.25], [8.458, 7.812, 15.58], [5.301, 1.255, 17.182], [2.772, 5.479, 11.876], [2.304, 3.205, 17.164]]}, "structure_after_r2SCAN": {"cell_angstrom": [10.5, 10.5, 30.0], "elements": "O O O O O O Si O O O O Si O Si O O O O O O Si Si O O O Si O O Si Si O O Si O O O Si Si O O O Si O Si O Si O O O O O Si Si Si O O Si Si O Si O Si O Si O O O Si O O O Si O Hf Hf O O Hf O Hf Hf O O Hf O O Hf O O O O O Hf Hf Hf O O O O O O Hf O Hf O O O Hf O Hf O Hf Hf Hf O O Hf O O O O O O Hf O O O O O O O O Hf O O O Hf Hf O O Hf Hf O O Sn O O O O O Sn Sn W W Sn O O O O O O O O O O O Sn O Sn O", "tags": "01110010100100101010101110010100001011001011010001100111001001001101110112221122112222222111111122212222122211122111112121111222112112212122211111111111111111111111111111", "positions_angstrom": [[5.513, 0.102, 5.678], [9.459, 0.683, 9.89], [10.398, 7.909, 12.226], [6.252, 6.873, 10.515], [1.048, 9.253, 6.442], [4.401, 6.578, 8.566], [4.318, 3.77, 9.762], [0.268, 1.223, 5.637], [3.794, 4.125, 12.969], [9.171, 1.807, 7.623], [7.974, 6.078, 5.509], [5.109, 3.447, 12.36], [6.774, 4.021, 6.487], [9.333, 6.546, 8.251], [8.453, 9.011, 10.98], [2.059, 8.61, 8.755], [0.441, 0.155, 12.689], [5.366, 3.629, 8.569], [9.41, 6.774, 9.871], [2.837, 3.448, 9.129], [5.195, 7.608, 9.519], [8.251, 4.642, 6.287], [6.35, 4.56, 12.215], [8.106, 6.619, 12.178], [7.196, 7.551, 19.266], [6.03, 10.327, 8.692], [4.247, 4.987, 6.524], [6.705, 0.232, 10.113], [10.263, 1.562, 8.776], [2.507, 8.275, 10.272], [8.074, 7.434, 7.696], [4.642, 2.486, 6.27], [9.298, 1.867, 6.003], [9.106, 3.44, 5.565], [8.177, 0.914, 12.154], [2.879, 0.58, 6.177], [4.129, 1.218, 13.842], [0.408, 9.075, 13.208], [4.71, 0.629, 8.151], [7.489, 8.835, 5.582], [3.019, 0.922, 12.73], [4.408, 0.924, 6.561], [1.922, 6.873, 10.72], [1.818, 0.48, 11.784], [7.22, 0.104, 7.639], [4.407, 6.582, 14.185], [5.75, 8.758, 8.455], [9.016, 5.047, 7.677], [2.831, 7.26, 6.621], [1.646, 1.59, 10.682], [1.987, 9.484, 11.237], [1.318, 0.357, 6.557], [1.547, 7.996, 7.348], [1.56, 3.129, 10.118], [9.506, 9.291, 14.19], [1.376, 4.134, 11.345], [7.268, 7.373, 6.262], [4.265, 6.544, 6.944], [4.323, 10.343, 14.678], [5.257, 3.793, 6.956], [1.049, 0.831, 8.094], [6.533, 6.185, 11.993], [5.643, 7.14, 6.302], [7.098, 10.354, 6.027], [4.825, 2.732, 10.911], [4.12, 8.373, 10.458], [0.276, 7.023, 7.63], [8.211, 0.094, 10.739], [5.646, 6.92, 13.169], [0.196, 3.035, 9.27], [8.124, 0.929, 5.365], [9.092, 7.547, 11.269], [5.348, 1.999, 20.278], [-0.108, 1.909, 24.18], [-0.107, 7.164, 24.178], [5.145, 3.062, 24.602], [-0.421, 7.858, 19.956], [3.88, 5.762, 16.907], [8.646, 8.314, 24.603], [8.643, 9.749, 23.074], [-0.18, 0.98, 20.474], [8.631, 9.932, 20.908], [1.637, 8.312, 24.604], [6.892, 7.165, 24.183], [6.892, 0.66, 22.594], [3.392, 0.66, 22.592], [1.643, 4.498, 23.082], [5.143, 8.313, 24.611], [8.643, 5.871, 24.552], [5.082, 4.665, 20.94], [7.773, 1.695, 17.569], [-0.131, 10.187, 18.854], [5.261, 8.686, 19.146], [1.448, 8.842, 19.137], [7.017, 0.914, 20.561], [4.241, 6.986, 18.466], [6.896, 3.386, 22.787], [3.392, 5.911, 22.596], [-0.104, 5.902, 22.599], [3.975, 7.548, 15.523], [-0.106, 3.377, 22.789], [3.392, 7.162, 24.183], [5.14, 0.622, 24.548], [1.641, 9.747, 23.073], [7.124, 0.393, 14.941], [-0.108, 8.626, 22.78], [1.645, 5.869, 24.553], [5.144, 4.502, 23.077], [1.904, 5.626, 16.461], [3.393, 0.701, 20.465], [3.278, 4.734, 18.983], [5.142, 9.75, 23.079], [8.646, 4.5, 23.081], [6.8, 5.907, 20.388], [5.321, 9.173, 17.214], [8.687, 5.238, 20.86], [1.659, 3.395, 19.263], [5.155, 10.042, 20.94], [1.64, 3.059, 24.61], [4.444, 3.776, 17.086], [3.393, 3.385, 22.792], [0.345, 5.18, 18.628], [1.573, 4.705, 20.942], [3.563, 6.138, 20.448], [1.63, 8.49, 17.163], [8.641, 0.619, 24.547], [3.393, 8.633, 22.794], [-0.108, 0.653, 22.595], [-0.037, 2.337, 18.763], [1.595, 2.002, 20.728], [6.891, 5.912, 22.599], [3.282, 2.117, 18.924], [8.646, 8.923, 19.034], [8.643, 3.061, 24.607], [5.141, 5.871, 24.551], [2.481, 0.47, 16.691], [6.893, 1.916, 24.176], [0.015, 6.042, 20.518], [6.892, 8.634, 22.792], [1.641, 0.617, 24.545], [3.392, 1.912, 24.178], [6.554, 0.185, 16.797], [1.596, 10.013, 20.923], [9.699, 4.128, 16.433], [8.744, 0.693, 13.965], [4.218, 5.167, 10.546], [3.4, 2.262, 14.931], [6.911, 10.149, 18.961], [9.96, 1.53, 15.25], [5.167, 7.264, 20.776], [5.031, 3.5, 19.029], [9.53, 2.206, 17.05], [3.318, 2.092, 16.718], [0.151, 5.589, 16.789], [2.951, 9.231, 15.739], [8.615, 2.008, 20.66], [10.185, 6.487, 15.164], [3.355, 9.664, 19.156], [4.836, 5.401, 15.206], [1.9, 7.197, 20.218], [8.422, 9.421, 16.975], [6.545, 4.727, 18.828], [5.389, 2.093, 13.307], [3.028, 6.658, 13.359], [9.636, 7.133, 17.482], [1.485, 8.866, 14.362], [9.598, 8.252, 15.865], [4.994, 1.413, 17.176], [2.742, 5.449, 11.834], [1.826, 3.08, 17.138]]}, "run_times": ["melt and quench of 2 cells with the learned potential PET-MAD, 64 runs (170 atoms): 2,104 to 5,144 s each on 4 vCPUs (AMD EPYC, Intel Xeon).", "r²SCAN relaxation, 128 runs (170 atoms): 124 to 938 s each on 16 vCPUs (AMD EPYC, Intel Xeon).", "HSE06 single point, 3 runs (170 atoms): 432 to 1,078 s each on 16 vCPUs (AMD EPYC, Intel Xeon)."]}